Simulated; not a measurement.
{"material": "amorphous Si₅₂La₂₅Zr₂₃ oxynitride with 12% N", "nominal_atomic_percent": {"La": 9.03, "N": 7.67, "O": 56.22, "Si": 18.78, "Zr": 8.31}, "how_its_cells_were_made": "The learned potential PET-MAD-S 1.6 cooled 6 melts of about 98 atoms (starting temperature 3900 to 4400 K) at 86 to 98 K/ps, with its pressure corrected to DFT's, to 45% of their starting temperature, and then to 300 K in a few ps. VASP, in r²SCAN+rVV10 without spin, then relaxed each glass's atoms and volume at 0 K. Springs kept the hot anions from pairing. So fast a quench leaves more disorder than a real glass has, and the composition may really crystallise or unmix.", "cell": "Number 6 of 6. One cell's values scatter about the glass's.", "atoms_in_the_cell": {"La": 9, "N": 7, "O": 55, "Si": 18, "Zr": 8}, "structure": {"method": "A learned potential's quench, last relaxed in r²SCAN+rVV10 by our DFT code.", "cubic_cell_side_angstrom": 10.951, "positions_angstrom": {"La": [[9.19, 3.94, 6.44], [1.87, 7.34, 5.59], [6.89, 3.15, 3.37], [8.9, 0.43, 8.71], [0.22, 8.72, 2.51], [7.57, 7.76, 7.6], [3.68, 3.93, 6.54], [5.05, 10.1, 9.39], [7.18, 8.57, 1.33]], "N": [[0.22, 0.25, 6.95], [7.8, 5.42, 7.6], [3.25, 5.18, 2.11], [7.97, 4.3, 10.3], [2.87, 8.6, 9.75], [3.94, 6.11, 4.74], [0.44, 3.87, 2.41]], "O": [[0.29, 9.14, 5.02], [8.3, 9.11, 9.48], [1.07, 2.02, 10.04], [6.48, 7.49, 5.26], [7.05, 1.8, 5.47], [7.2, 6.68, 0.23], [2.87, 3.2, 8.58], [9.35, 1.85, 10.86], [6.71, 0.04, 7.61], [9.81, 3.02, 8.64], [6.03, 10.53, 2.5], [6.16, 6.71, 3.07], [2.08, 1.59, 1.36], [1.95, 7.37, 1.08], [1.04, 7.85, 7.86], [5.38, 7.92, 8.44], [3.47, 3.69, 0.08], [4.93, 0.04, 5.65], [10.92, 5.4, 7.76], [9.57, 8.89, 0.78], [4.35, 8.61, 3.86], [10.47, 0.74, 2.44], [6.78, 1.95, 1.52], [7.32, 2.7, 8.39], [1.49, 5.8, 9.73], [0.54, 6.79, 3.78], [9.51, 0.12, 4.82], [6.76, 10.63, 0.0], [10.16, 7.26, 9.6], [2.93, 0.22, 9.13], [10.58, 6.36, 1.45], [9.19, 9.41, 6.86], [5.54, 4.24, 8.77], [5.86, 4.55, 1.15], [5.15, 1.67, 9.78], [8.27, 4.83, 1.99], [4.43, 0.6, 0.92], [2.33, 4.03, 4.46], [10.8, 9.87, 9.58], [2.26, 9.74, 1.43], [4.27, 6.12, 10.71], [2.66, 1.31, 6.14], [8.17, 5.42, 4.59], [3.03, 5.96, 7.37], [2.81, 9.64, 6.64], [10.76, 4.06, 10.78], [8.64, 7.59, 3.31], [2.8, 10.71, 4.11], [4.76, 3.69, 4.09], [0.55, 1.95, 4.61], [9.14, 2.63, 3.94], [0.83, 3.01, 6.88], [10.78, 4.55, 4.85], [4.49, 8.72, 0.97], [5.12, 2.09, 7.18]], "Si": [[10.0, 1.3, 3.86], [3.31, 10.82, 5.63], [6.09, 0.94, 6.38], [6.08, 0.59, 1.17], [2.92, 8.53, 0.49], [5.06, 7.24, 4.25], [10.29, 10.09, 5.91], [3.65, 4.81, 3.67], [9.37, 3.33, 10.2], [7.34, 5.16, 0.69], [0.83, 3.6, 4.02], [5.68, 2.58, 8.63], [9.74, 8.74, 10.14], [1.05, 1.54, 6.26], [7.23, 4.43, 8.76], [7.48, 6.8, 4.1], [4.29, 4.88, 0.81], [0.41, 6.61, 8.72]], "Zr": [[1.29, 5.46, 0.98], [9.93, 5.54, 3.14], [0.27, 2.13, 1.07], [1.62, 9.85, 8.45], [3.76, 6.86, 8.99], [3.09, 1.81, 10.55], [1.0, 3.71, 8.85], [3.96, 10.18, 2.54]]}}, "density": {"method": "The volume that VASP's r²SCAN+rVV10 gave after the learned potential's quench.", "known_error": "It was 4% from the measured density (root mean square) in 45 oxide glasses and dense films.", "g_per_cm3": 4.38}, "thermal_conductivity": {"method": "Calculated by the harmonic theory of Allen and Feldman, in r²SCAN+rVV10 without spin, by our plane-wave PAW DFT code. That relaxed the cell's atoms again at its volume, to 0.003 eV/Å, and found its force constants by perturbation theory, at 500 eV and Γ. They were interpolated to 4×4×4 wavevectors, with the long-ranged forces of the Born charges. A mode's diffusivity sums its couplings to the others by the heat flux, and we gave that sum's delta function a Gaussian's standard deviation of 1.3 meV, which is four spacings of the lower half of the modes. The modes have Bose–Einstein statistics, and the structure is frozen at every temperature. Anharmonicity, the long free paths of sound waves, any electrons' heat and a film's interfaces are left out.", "known_error": "It usually reads low, and it failed its check on films. For about 55 bulk oxide glasses at room temperature, it gave a median 0.8 of the measured value, and 0.65 to 1.1 for eight in ten. About a quarter of those were measured as diffusivities, which we multiplied by our own heat capacities. For 19 oxide and nitride films the median was 0.8 too, but that range was 0.5 to 1.6, and it predicted the changes between one laboratory's films no better than assuming none. In–Zn and In–Ga–Zn oxides read 0.45 to 0.75, and no oxide of Hf or Zr could be checked. Other temperatures are nearly unchecked, and the cold values can be much lower still, as Si₃N₄'s was at 100 K.", "at_300_k_w_per_m_k": 0.68, "along_x_y_and_z_at_300_k_w_per_m_k": [0.732, 0.628, 0.68], "by_temperature_w_per_m_k": {"100 K": 0.368, "150 K": 0.49, "200 K": 0.574, "250 K": 0.635, "300 K": 0.68, "400 K": 0.74, "500 K": 0.776, "600 K": 0.799}}, "dielectric_response": {"method": "Perturbation theory in r²SCAN+rVV10 by our DFT code, on a shifted 2×2×2 mesh, with the ions' part from the harmonic modes at Γ. One soft mode can dominate that part in a cell.", "known_error": "These weren't themselves checked against measurements. In 356 oxide cells both constants were a median 2% above those of a method in VASP, whose static constant erred by about 25% against measured oxides. That one was 1.6 to 1.8 times too high for five of nine films with much La or Zr, and only 0.4 to 0.6 of the four highest measured constants, those of Nb₂O₅, SrTa₂O₆, LaLuO₃ and a bismuth borate.", "electronic_dielectric_constant": 3.54, "static_dielectric_constant": 13.9, "mean_born_charges_e": {"La": 4.13, "N": -2.45, "O": -2.1, "Si": 3.27, "Zr": 4.58}}, "run_times": ["r²SCAN+rVV10 relaxation, perturbation theory with a field and Allen–Feldman sums in our DFT code (97 atoms): 515 s on 16 vCPUs (AMD EPYC)."]}